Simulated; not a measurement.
{"formula": "CuGaSe2", "space_group": "I-42d", "property": "the band gap in LAK, TASK, mTASK or HLE17, semilocal stand-ins for a hybrid", "method": {"name": "a meta-GGA made for gaps, starting from the crystal as relaxed in r²SCAN", "program": "VASP 6.6.1", "settings": {"functional": "TASK"}, "run_in": "TASK", "in_general": "Each meta-GGA is self-consistent on the ground state's structure and magnetic order, without spin–orbit coupling. In our tests against measured gaps, mean errors for s–p semiconductors and wide-gap insulators were: TASK +0.1 and −0.5 eV, mTASK +0.4 and +0.5, LAK −0.2 and −2.4, HLE17 −0.3 and −1.7, and r²SCAN −0.6 and −2.5. All were low for oxides with empty d shells, and TASK averaged −0.7 in oxides and fluorides. VASP gives the levels, and our own scripts find the band edges. Any check in GPAW calls Libxc through a wrapper of our own for LAK and HLE17, and makes some of its PAW files afresh."}, "structure": {"cell": {"a": 5.608, "c": 11.097}, "sites": [["Cu", "4a", 0, 0, 0], ["Ga", "4b", 0, 0, 0.5], ["Se", "8d", 0.2464, 0.25, 0.125]], "relaxed_in": "r²SCAN", "starting_structure": "a measured one from the Crystallography Open Database"}, "values": {"band_gap_in_TASK_in_eV": 1.07, "excess_of_the_least_direct_gap_over_the_band_gap_in_TASK_in_eV": 0}, "notes_on_the_results": {"notes": ["Band gap in TASK, by VASP, on the structure that r²SCAN gave: 1.07 eV, direct, at Γ.", "Band gap in r²SCAN itself, by our DFT code in the ground state: 0.57 eV, direct, at Γ."]}, "run_times": {"this_calculation": ["VASP, TASK ground state and band-edge search (8 atoms, 5×5×5 k-mesh): 5.4 min on 16 vCPUs (AMD EPYC)."]}}